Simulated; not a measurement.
{"title": "On fluorinated rutile SnO₂(110), with 9.3 F per nm², one Sn atom takes 4 SCH₃ in exchange for the surface's halide", "sort": "ligand exchange", "process": "A model of a step in thermal atomic layer etching. Materials and reagents are varied systematically, so this pair needn't be a known or workable etch.", "surface": "fluorinated rutile SnO₂(110), with 9.3 F per nm². The reacting atom is one of the top Sn atoms, chosen for its bonds to F. It starts with 5 O and 1 F as neighbours, of which 1 F is terminal.", "notation": "Each energy is that of its equation's right side less the left, so it's negative where energy is released. What isn't in square brackets is a gas.", "series": [{"series": "On fluorides and fluorinated surfaces, a metal atom takes 4 SCH₃ in exchange for the surface's halide", "what_changes": "the surface", "here": "fluorinated rutile SnO₂(110), with 9.3 F per nm²"}, {"series": "On fluorinated rutile SnO₂(110), with 9.3 F per nm², one Sn atom takes 4 of an anionic ligand in exchange for the surface's halide", "what_changes": "the ligand", "here": "SCH₃"}, {"series": "On fluorinated rutile SnO₂(110), with 9.3 F per nm², one Sn atom takes one SCH₃ after another", "what_changes": "their number", "here": 4}, {"series": "On fluorides and fluorinated surfaces, a metal atom takes as many SCH₃ as its valence", "what_changes": "the surface", "here": "fluorinated rutile SnO₂(110), with 9.3 F per nm²"}], "method": {"slab": "The slab was cut from the bulk crystal, with 4 trilayers, of which the lowest 2 are held. Some of the top layer's O were each exchanged for two F, at places that were sought with the learned potential PET-MAD and ranked in r²SCAN+rVV10. Its back has the same ending, which is held too. For this record DFT relaxed all but the 78 held atoms of the slab's 156 (Sn₄₈O₈₄F₂₄), in a periodic cell of 11.71 by 11.71 Å at 70° (1.29 nm²) that is 35 Å high.", "dft": "Plane-wave PAW DFT in our DFT code, with a cutoff of 570 eV (around which the plane waves fade out), the Γ point alone, Gaussian smearing of 0.02 eV and a dipole correction. Each gas is one molecule in a box, at the same cutoff. Structures were converged on r²SCAN+rVV10's own forces, to 0.03 eV/Å unless a doubt says otherwise, by our optimiser, in which a learned potential only chooses the next point. Each energy is then a single point with a search for lower electronic states, magnetic ones included. The values in HSE06-D3(BJ), rev-vdW-DF2, RPBE and ωB97M-V are such single points on r²SCAN+rVV10's structures, and not those methods' own minima or saddles. RPBE has no dispersion term, so can put a state that dispersion binds, as it does a large adsorbed molecule, far too high. The values on a finer k-mesh are single points on the same structures.", "search": "Each changed surface was searched with the potential PET-MAD-S 1.6, learned from r²SCAN without spin, with D3(BJ) added, in 480 to 768 relaxations from random starts, short hot dynamics, ligands placed anew and hops of anions. Only forms in which every ligand is whole and bonded to the reacting atom, and no other metal atom has moved by over 1.6 Å, were counted. Those counts include a deeper search, from new starts and with more moves of anions, for the surface with 3 SCH₃ on its Sn atom and 3 F fewer, the surface with 4 SCH₃ on its Sn atom and 4 F fewer and the surface without its Sn atom and 4 F. The vacancy was also searched without the limit on moves, which gained 0.1 eV at most. More starts were then made from these states' forms and their relatives' (with other ligands, or more or fewer, on this slab or a like one), and most were first relaxed and ranked with a second learned potential. Such a start led DFT to the given form of [the surface with 3 SCH₃ on its Sn atom and 3 F fewer] and [the surface with 4 SCH₃ on its Sn atom and 4 F fewer]. This record's counts and times leave out that ranking, and the starts that weren't kept. Molecules' shapes and spins were searched with the learned potential OrbMol-v2. DFT relaxed the lowest one or few of each, and its own lowest is given. A lower form may exist."}, "known_errors": ["This sort missed our check against the temperatures at which chlorosilanes and TiCl₄ begin to etch fluoride powders, which tests only an order. Over 17 cases, the energy of an atom's whole removal from one flat face in r²SCAN+rVV10 put 28 of 38 like pairs (74%) in the measured order, where the mark was 75% and chance gives 50%. Those cases rest on seven slabs, and no other ligand or sort of surface was tested.", "A search with twice the effort and another seed led DFT to a form of one of the changed surfaces over 0.1 eV lower in 11 of 46 repeated cases (by up to 1.33 eV). Those repeats were made without any deeper search. On halides, slabs with 1.5 to 2.1 times the atoms changed 12 cases' energies by 0.076 eV on average (2.1% of their mean size), and by at most 0.22. VASP, on the same structures and where it found the same total moments, changed 26 cases' energies by 0.035 eV on average (1.3% of their mean size), and by at most 0.18. A finer k-mesh changed 24 cases' energies by 0.007 eV on average (0.2% of their mean size), and by at most 0.08.", "With two or more ligands on the atom, one search alone can miss a far lower form. ", "Molecules and crystals passed our check of the changes between like cases, against measured or tabulated enthalpies, which include the vibrations that these energies lack. r²SCAN+rVV10's mean errors, with their shares of the enthalpies' mean size, were 0.17 eV (5%) for 19 sublimations of halides, 0.10 eV (9%) for 13 gaseous dimers and adducts, 0.31 eV (33%) for 9 gas reactions that each exchange two to four F for Cl (half of it from InF₃ alone) and 0.33 eV (35%) for 4 reactions that form gaseous acetylacetonates. In the first two groups its values mostly lie above the enthalpies. On r²SCAN+rVV10's structures the four shares were 4, 8, 50 and 52% in HSE06-D3(BJ); 11, 10, 39 and 46% in rev-vdW-DF2; 43, 42, 41 and 53% in RPBE; 4, 5, 35 and 24% in ωB97M-V.", "Energies are electronic ones, extrapolated to no smearing, with no zero-point, thermal or entropy terms and no spin–orbit coupling. They hold for this slab and coverage, and the slab's size wasn't varied for this case.", "These are differences between minima. No barrier was calculated, nor any decomposition of the ligands, and each gas is the one written molecule, though some would condense or form larger ones."], "doubts": ["Binding on this face changes with the number of layers. On the bare slab, split water is bound about 0.1 eV (6%) more weakly than with five or six.", "Some of these results are doubtful; see the notes after them."], "values": [{"quantity": "energy to take up the last ligand from its acid", "definition": "[the surface with 3 SCH₃ on its Sn atom and 3 F fewer] + CH₃SH → [the surface with 4 SCH₃ on its Sn atom and 4 F fewer] + HF", "eV": {"r²SCAN+rVV10": 1.26, "HSE06-D3(BJ)": 0.93, "rev-vdW-DF2": 0.93, "RPBE": 0.48, "r²SCAN+rVV10 on a finer k-mesh": 1.25}, "agreement": "The 3 methods with dispersion agree on the sign, and span 0.33 eV, or 26% of r²SCAN+rVV10's value. RPBE, without dispersion, has the same sign as r²SCAN+rVV10."}, {"quantity": "energy for the atom to leave with its ligands", "definition": "[the surface with 4 SCH₃ on its Sn atom and 4 F fewer] → [the surface without its Sn atom and 4 F] + Sn(SCH₃)₄", "eV": {"r²SCAN+rVV10": 2.84, "HSE06-D3(BJ)": 3.05, "rev-vdW-DF2": 2.53, "RPBE": 0.62, "ωB97M-V": 2.82, "r²SCAN+rVV10 on a finer k-mesh": 2.82}, "agreement": "The 4 methods with dispersion agree on the sign, and span 0.52 eV, or 18% of r²SCAN+rVV10's value. RPBE, without dispersion, has the same sign as r²SCAN+rVV10."}, {"quantity": "energy for the atom to leave as its plain halide", "definition": "[the starting surface] → [the surface without its Sn atom and 4 F] + SnF₄", "eV": {"r²SCAN+rVV10": 5.96, "HSE06-D3(BJ)": 5.73, "rev-vdW-DF2": 4.69, "RPBE": 2.67, "ωB97M-V": 5.98, "r²SCAN+rVV10 on a finer k-mesh": 5.94}, "agreement": "The 4 methods with dispersion agree on the sign, and span 1.29 eV, or 22% of r²SCAN+rVV10's value. RPBE, without dispersion, has the same sign as r²SCAN+rVV10."}, {"quantity": "energy of the whole removal from this site", "definition": "[the starting surface] + 4 CH₃SH → [the surface without its Sn atom and 4 F] + Sn(SCH₃)₄ + 4 HF", "eV": {"r²SCAN+rVV10": 5.39, "HSE06-D3(BJ)": 4.64, "rev-vdW-DF2": 3.96, "RPBE": 2.37, "ωB97M-V": 5.34, "r²SCAN+rVV10 on a finer k-mesh": 5.38}, "agreement": "The 4 methods with dispersion agree on the sign, and span 1.43 eV, or 27% of r²SCAN+rVV10's value. RPBE, without dispersion, has the same sign as r²SCAN+rVV10."}], "notes": ["In the search for the surface with 3 SCH₃ on its Sn atom and 3 F fewer, the learned potential met a form 1.99 eV below the given one, in which a ligand broke up or bonded to another atom than a metal's, and which DFT didn't calculate. That form was passed over, so the state may be metastable.", "With 3 SCH₃, 2 of the surface's own O have changed site. That state's energy includes this, on which the methods can differ much.", "In the search for the surface with 4 SCH₃ on its Sn atom and 4 F fewer, the learned potential met a form 2.78 eV below the given one, in which a ligand broke up or bonded to another atom than a metal's, and which DFT didn't calculate. That form was passed over, so the state may be metastable.", "With 4 SCH₃, 1 of the surface's own O has changed site. That state's energy includes this, on which the methods can differ much.", "With 4 SCH₃, the Sn atom has moved 5.9 Å from its site, and is already partly removed."], "states": {"about": "All of these are r²SCAN+rVV10's, unless a key names another method. An atom's number is its place in the cell, and a bonded neighbour is any atom within about 1.3 times the sum of the covalent radii. A slab's gap and edges are those of the whole thin slab at its k-points, surface states and underside included, so they aren't the material's own. Where a molecule has no bound empty level, its LUMO is a state of its box. The dipole is the whole cell's, and is positive where its positive end is on top. Numbers differ from state to state. Positions are those of the reacting atom, its ligands and their bonded neighbours, or of the atoms around a vacancy, with the vacuum along +z.", "each": [{"state": "the starting surface", "formula": "Sn₄₈O₈₄F₂₄", "bonded_neighbours_Å": {"Sn139": "F151 1.90, O109 2.09, O123 2.09, O131 2.09, O127 2.09, O121 2.09"}, "bonds_that_tie_it_to_the_surface_Å": {"Sn139": [2.09, 2.09, 2.09, 2.09, 2.09]}, "bader_charges_e": {"Sn139": 2.65}, "gap_eV": {"r²SCAN+rVV10": 2.17, "HSE06-D3(BJ)": 3.29}, "band_edges_from_the_vacuum_eV": {"r²SCAN+rVV10": {"highest_filled": -9.93, "lowest_empty": -7.76}, "HSE06-D3(BJ)": {"highest_filled": -10.93, "lowest_empty": -7.64}}, "dipole_e_Å": -0.01, "positions_Å": "O109 7.16 0.92 16.07; O121 9.24 0.74 18.04; O123 6.62 -1.09 18.04; O127 5.08 1.10 18.04; O131 7.70 2.94 18.04; Sn139 7.16 0.92 18.15; F151 7.16 0.92 20.05"}, {"state": "the surface with 3 SCH₃ on its Sn atom and 3 F fewer", "formula": "Sn₄₈C₃H₉S₃O₈₄F₂₁", "other_starts_relaxed_by_dft_lie_higher_by_eV": [0.34, 0.34, 1.04, 2.11, 2.23, 2.39, 2.54], "bonded_neighbours_Å": {"Sn139": "O123 2.14, O127 2.15, O131 2.16, S154 2.44, S164 2.83, S159 2.84"}, "bonds_that_tie_it_to_the_surface_Å": {"Sn139": [2.14, 2.15, 2.16]}, "ligands'_bonds_to_metal_atoms_Å": ["SCH₃: S154–Sn139 2.44", "SCH₃: S159–Sn139 2.84, S159–Sn144 2.51", "SCH₃: S164–Sn139 2.83, S164–Sn140 2.52"], "rise_from_its_starting_place_Å": 1.58, "bader_charges_e": {"Sn139": 1.99, "S154": -0.4, "S159": -0.36, "S164": -0.37, "sum over the ligands": -0.74}, "gap_eV": {"r²SCAN+rVV10": 0.98, "HSE06-D3(BJ)": 1.73}, "dipole_e_Å": 1.72}, {"state": "the surface with 4 SCH₃ on its Sn atom and 4 F fewer", "formula": "Sn₄₈C₄H₁₂S₄O₈₄F₂₀", "other_starts_relaxed_by_dft_lie_higher_by_eV": [0.26, 0.37, 0.37, 0.54, 0.54, 0.69, 0.69], "bonded_neighbours_Å": {"Sn139": "S158 2.38, S153 2.38, S163 2.46, S168 2.47"}, "bonds_that_tie_it_to_the_surface_Å": {"Sn139": "none"}, "ligands'_bonds_to_metal_atoms_Å": ["SCH₃: S153–Sn139 2.38", "SCH₃: S158–Sn139 2.38", "SCH₃: S163–Sn139 2.46, S163–Sn140 2.62", "SCH₃: S168–Sn139 2.47, S168–Sn143 2.69"], "rise_from_its_starting_place_Å": 3.87, "bader_charges_e": {"Sn139": 1.54, "S153": -0.41, "S158": -0.42, "S163": -0.4, "S168": -0.42, "sum over the ligands": -1.07}, "gap_eV": {"r²SCAN+rVV10": 1.62, "HSE06-D3(BJ)": 2.36}, "band_edges_from_the_vacuum_eV": {"r²SCAN+rVV10": {"highest_filled": -6.54, "lowest_empty": -4.92}, "HSE06-D3(BJ)": {"highest_filled": -7.11, "lowest_empty": -4.74}}, "dipole_e_Å": 2.05, "positions_Å": "Sn139 3.45 -1.59 22.02; Sn140 4.65 -0.95 18.08; Sn143 1.94 -2.75 18.10; S153 4.83 -3.02 23.33; C154 5.00 -4.50 22.27; H155 5.39 -5.27 22.93; H156 4.04 -4.82 21.88; H157 5.71 -4.32 21.47; S158 2.31 -0.08 23.46; C159 1.81 1.24 22.30; H160 0.96 0.93 21.69; H161 2.63 1.56 21.65; H162 1.51 2.08 22.93; S163 4.81 -0.14 20.56; C164 6.50 -0.58 21.09; H165 7.16 -0.04 20.41; H166 6.62 -0.24 22.11; H167 6.68 -1.65 21.01; S168 1.87 -3.02 20.78; C169 0.33 -2.33 21.49; H170 0.25 -1.27 21.28; H171 -0.47 -2.90 21.02; H172 0.36 -2.52 22.56"}, {"state": "CH₃SH", "formula": "CH₄S", "bonded_neighbours_Å": {"H1": "S2 1.34"}, "bader_charges_e": {"H1": -0.06, "S2": 0.02}}, {"state": "HF", "formula": "HF", "bonded_neighbours_Å": {"H1": "F2 0.92"}, "bader_charges_e": {"H1": 0.72, "F2": -0.72}}, {"state": "the surface without its Sn atom and 4 F", "formula": "Sn₄₇O₈₄F₂₀", "other_starts_relaxed_by_dft_lie_higher_by_eV": [0.21, 0.46], "bonded_neighbours_Å": {"O109": "Sn85 1.97, Sn90 1.98", "O121": "Sn135 1.94, Sn143 1.95", "O131": "Sn136 1.94, Sn143 1.95", "O123": "Sn139 1.95, Sn133 1.95", "O127": "Sn139 1.95, Sn134 1.95", "Sn139": "O123 1.95, O127 1.95, O110 2.01, O126 2.16, O129 2.16", "Sn143": "O131 1.95, O121 1.95, O111 2.01, O122 2.11, O132 2.11", "Sn133": "O123 1.95, O128 2.04, O117 2.05, O115 2.06, F144 2.09, F149 2.15"}, "gap_eV": {"r²SCAN+rVV10": 1.68, "HSE06-D3(BJ)": 2.74}, "dipole_e_Å": 1.01, "positions_Å": "O109 7.17 0.92 16.01; O121 9.44 0.78 18.42; O123 6.51 -1.29 18.44; O127 4.86 1.07 18.44; O131 7.81 3.11 18.42; Sn133 7.75 -2.73 18.02; Sn139 4.66 -0.83 18.03; Sn143 9.67 2.67 18.02"}, {"state": "Sn(SCH₃)₄", "formula": "SnC₄H₁₂S₄", "other_starts_relaxed_by_dft_lie_higher_by_eV": [0.07], "bonded_neighbours_Å": {"Sn1": "S12 2.40, S7 2.40, S17 2.41, S2 2.41"}, "bader_charges_e": {"Sn1": 1.56, "S2": -0.45, "S7": -0.43, "S12": -0.43, "S17": -0.43}, "homo_lumo_gap_eV": {"r²SCAN+rVV10": 3.73, "HSE06-D3(BJ)": 4.55}, "positions_Å": "Sn1 9.75 9.00 9.28; S2 10.54 10.79 7.86; C3 12.30 10.29 7.83; H4 12.42 9.31 7.38; H5 12.73 10.30 8.83; H6 12.81 11.03 7.21; S7 10.21 6.87 8.27; C8 9.13 7.07 6.80; H9 9.21 6.14 6.24; H10 8.09 7.22 7.11; H11 9.46 7.90 6.18; S12 10.93 9.00 11.36; C13 10.43 10.66 11.93; H14 10.89 10.80 12.90; H15 10.78 11.43 11.25; H16 9.34 10.72 12.03; S17 7.40 9.41 9.53; C18 7.19 10.89 8.48; H19 6.13 11.13 8.51; H20 7.48 10.69 7.45; H21 7.76 11.73 8.86"}, {"state": "SnF₄", "formula": "SnF₄", "bonded_neighbours_Å": {"Sn1": "F5 1.88, F4 1.88, F2 1.88, F3 1.88"}, "bader_charges_e": {"Sn1": 2.72, "F5": -0.68}}]}, "notes_on_the_results": {"doubts": ["In the surface with 4 SCH₃ on its Sn atom and 4 F fewer no anion ties that atom to the surface, and SnC₄H₁₂S₄ is held as a cation, with a Bader charge of +0.5. So that state is an ion pair, and not an adsorbed neutral molecule."]}, "run_times": ["r²SCAN+rVV10 relaxation in our DFT code, with the learned potential PET-MAD choosing the steps, 22 runs (151 to 172 atoms): 70 to 251 s each on 16 vCPUs (AMD EPYC, AMD EPYC 9755, Intel Xeon, Intel Xeon 6975P-C).", "r²SCAN+rVV10 single point in our DFT code, with a search for lower electronic states, 27 runs (151 to 172 atoms): 98 to 1,235 s each on 16 vCPUs (AMD EPYC, AMD EPYC 9755, Intel Xeon, Intel Xeon 6975P-C).", "search for low forms with the learned potential PET-MAD and D3(BJ), 11 runs (151 to 172 atoms): 1,979 to 5,797 s each on 16 vCPUs (AMD EPYC, Intel Xeon).", "search for low forms with the learned potential PET-MAD and D3(BJ) (156 atoms): 2,001 s on 32 vCPUs (Intel Xeon).", "rev-vdW-DF2 single point in our DFT code, with a search for lower electronic states, 5 runs (151 to 172 atoms): 67 to 217 s each on 16 vCPUs (AMD EPYC, AMD EPYC 9755, Intel Xeon).", "RPBE single point in our DFT code, with a search for lower electronic states, 5 runs (151 to 172 atoms): 55 to 169 s each on 16 vCPUs (AMD EPYC, AMD EPYC 9755, Intel Xeon).", "HSE06-D3(BJ) single point in our DFT code, with a search for lower electronic states (156 atoms): 15 s on one H200.", "ωB97M-V single point in our DFT code, with a search for lower electronic states (156 atoms): 35 s on one H200.", "HSE06-D3(BJ) single point in our DFT code, with a search for lower electronic states, 2 runs (168 to 172 atoms): 22 s each on one H100.", "ωB97M-V single point in our DFT code, with a search for lower electronic states (172 atoms): 44 s on one H100.", "search for a molecule's low forms with the learned potential OrbMol-v2, 4 runs (2 to 21 atoms): 11 to 102 s each on 8 vCPUs (AMD EPYC).", "r²SCAN+rVV10 relaxation of a molecule in our DFT code, with the learned potential OrbMol-v2 choosing the steps, 5 runs (2 to 21 atoms): 12 to 67 s each on 16 vCPUs (AMD EPYC).", "r²SCAN+rVV10 single point of a molecule in our DFT code, with a search for lower electronic states, 6 runs (2 to 6 atoms): 27 to 94 s each on 8 vCPUs (AMD EPYC, AMD EPYC 9755, Intel Xeon).", "rev-vdW-DF2 single point of a molecule in our DFT code, with a search for lower electronic states, 3 runs (2 to 6 atoms): 18 to 25 s each on 8 vCPUs (AMD EPYC).", "RPBE single point of a molecule in our DFT code, with a search for lower electronic states, 3 runs (2 to 6 atoms): 9 to 13 s each on 8 vCPUs (AMD EPYC).", "HSE06-D3(BJ) single point of a molecule in our DFT code, with a search for lower electronic states, 2 runs (2 to 6 atoms): 19 to 25 s each on 8 vCPUs (AMD EPYC).", "ωB97M-V single point of a molecule in our DFT code, with a search for lower electronic states, 2 runs (2 to 6 atoms): 66 to 85 s each on 8 vCPUs (AMD EPYC).", "HSE06-D3(BJ) single point in our DFT code, with a search for lower electronic states, 2 runs (151 atoms): 732 to 964 s each on 16 vCPUs (AMD EPYC, Intel Xeon).", "ωB97M-V single point in our DFT code, with a search for lower electronic states, 2 runs (151 atoms): 1,204 to 1,850 s each on 16 vCPUs (AMD EPYC, Intel Xeon).", "r²SCAN+rVV10 single point of a molecule in our DFT code, with a search for lower electronic states, 3 runs (21 atoms): 51 to 167 s each on 16 vCPUs (AMD EPYC, Intel Xeon).", "rev-vdW-DF2 single point of a molecule in our DFT code, with a search for lower electronic states (21 atoms): 34 s on 16 vCPUs (AMD EPYC).", "RPBE single point of a molecule in our DFT code, with a search for lower electronic states (21 atoms): 25 s on 16 vCPUs (Intel Xeon).", "HSE06-D3(BJ) single point of a molecule in our DFT code, with a search for lower electronic states (21 atoms): 12 s on one H100.", "ωB97M-V single point of a molecule in our DFT code, with a search for lower electronic states (21 atoms): 25 s on one H100.", "HSE06-D3(BJ) single point of a molecule in our DFT code, with a search for lower electronic states (5 atoms): 10 s on one H200.", "ωB97M-V single point of a molecule in our DFT code, with a search for lower electronic states (5 atoms): 13 s on one H200."]}